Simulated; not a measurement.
{"formula": "Ca3SbBO3", "space_group": "P6_3/mmc", "property": "relaxed structure and formation energy", "method": {"name": "r²SCAN", "program": "dft", "known_error": "On oxides and halides in our tests, it missed measured formation enthalpies by 0.07 eV per atom and volumes by 1% on average. Its competing phases and elements may have used any of our builds. Put on one zero, their energies agreed within 0.13 meV per atom in nine of ten, but about one magnetic run in fifty ended in another state."}, "notes": ["A learned potential took the relaxation's first steps, and DFT finished it. No distortion of lower symmetry was looked for, except any that an order of spins or orbitals brings, so the crystal may be unstable against one.", "The values with spin–orbit coupling rest on a further run, with no atom moved. All the others leave it out.", "The hull is built from a list of measured and predicted phases of these elements, in the same method. Most of those were relaxed by a learned potential and then loosely by DFT, which in a few left the potential's cell as it was.", "A label such as Ca1 counts that element's sites, in the structure's order.", "Our list of phases has no other structure of this formula, so none was compared.", "The gap in r²SCAN is typically 20 to 30% too narrow, by our tests.", "With spin–orbit coupling a gap in r²SCAN is usually too narrow, so it needn't be nearer the real one than the gap without."], "structure": {"cell": {"a": 5.132, "c": 12.781}, "sites": [["Ca", "2b", 0, 0, 0.25], ["Ca", "4f", "1/3", "2/3", 0.6135], ["Sb", "2a", 0, 0, 0], ["B", "2c", "1/3", "2/3", 0.25], ["O", "6h", 0.4879, 0.9758, 0.25]], "relaxed_in": "r²SCAN", "before_relaxation": {"source": "a calculated one, made by putting other elements into a structure from the Materials Project or the Crystallography Open Database and relaxing it with the learned potential PET-OMat", "space_group": "P6_3/mmc", "cell": {"a": 5.174, "c": 12.885}, "sites": [["Ca", "2b", 0, 0, 0.25], ["Ca", "4f", "1/3", "2/3", 0.6129], ["Sb", "2a", 0, 0, 0], ["B", "2c", "1/3", "2/3", 0.25], ["O", "6h", 0.4879, 0.9758, 0.25]]}}, "values": {"formation_energy_eV_per_atom": -2.602, "energy_above_hull_meV_per_atom": 0, "cohesive_energy_eV_per_atom": 5.54, "band_gap_eV": 2.55, "gap_is_direct": false, "least_direct_gap_eV": 2.83, "density_g_per_cm3": 3.43, "volume_Å3_per_atom": 18.22, "magnetic_order": "none", "formation_energy_with_spin_orbit_eV_per_atom": -2.601, "band_gap_with_spin_orbit_eV": 2.39, "least_direct_gap_with_spin_orbit_eV": 2.69, "dimensions_of_bonding": 3, "is_polar": false, "nearest_neighbours_Å": {"B–O": 1.37, "Ca–O": 2.36, "Ca–Sb": 3.2}, "neighbours": {"Ca1": "6 O at 2.57 Å and 2 Sb at 3.20 Å", "Ca2": "3 O at 2.36 Å and 3 Sb at 3.30 Å", "Sb": "8 Ca (2 at 3.20 and 6 at 3.30 Å)", "B": "3 O at 1.37 Å", "O": "1 B at 1.37 Å and 4 Ca (2 at 2.36 and 2 at 2.57 Å)"}, "shortest_distances_of_other_pairs_Å": {"Ca–Ca": 3.44}, "lowest_mixture_of_other_formulas": [{"formula": "Ca3(BO3)2", "space_group": "R-3c", "share_of_atoms": 0.614, "formation_energy_eV_per_atom": -3.146, "structure_is_from": "the Materials Project"}, {"formula": "Ca4Sb2O", "space_group": "I4/mmm", "share_of_atoms": 0.281, "formation_energy_eV_per_atom": -1.861, "structure_is_from": "the Materials Project"}, {"formula": "CaSb", "space_group": "P-62m", "share_of_atoms": 0.089, "formation_energy_eV_per_atom": -1.098, "structure_is_by_analogy": true}, {"formula": "CaB6", "space_group": "Pm-3m", "share_of_atoms": 0.016, "formation_energy_eV_per_atom": -0.477, "structure_is_from": "the Materials Project"}], "energy_above_that_mixture_meV_per_atom": -42}, "notes_on_the_results": {"notes": ["Through its 6 O, Ca1 shares edges with 6 Ca and 3 B, and corners with 6 Ca (Ca–O–Ca 175°). Through its 3 O, Ca2 shares a face with 1 Ca, edges with 3 Ca, and corners with 3 B. Through its 3 O, B shares edges with 3 Ca, and corners with 6 Ca. That count leaves out Sb.", "The formation energy is relative to fcc Ca, rhombohedral Sb, α-rhombohedral B and O₂ molecules.", "No moments survive from a start with parallel spins.", "The band gap is indirect, from Γ to M. The least direct gap lies at M."]}, "run_times": {"relaxation_and_ground_state": ["r²SCAN single point, 3 runs (16 atoms): from 6 s (32 k-points) to 13 s (50 k-points, spin-polarised) on 4 vCPUs (AMD EPYC), summing to 31 s.", "r²SCAN relaxation (16 atoms, 50 k-points, 5 steps): 12 s on 4 vCPUs (AMD EPYC).", "r²SCAN single point with band energies, 2 runs (16 atoms, 50 k-points): 9 s (bands at 8 k-points) and 13 s (bands at 36 k-points) on 4 vCPUs (AMD EPYC).", "r²SCAN+SOC single point with band energies, 2 runs (16 atoms, 32 k-points): 8 s (with a search for the band edges over many further k-points) and 10 s (bands at 7 k-points) on 16 vCPUs (AMD EPYC).", "Together these used 9.1 vCPU-minutes."]}}